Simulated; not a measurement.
{"formula": "La2USe5", "space_group": "Pnma", "property": "band gap", "method": {"name": "HSE06, without phonons or spin–orbit coupling", "program": "dft", "known_error": "We have no test on such magnets, and in our tests on four magnetic dioxides of actinides HSE06 missed the measured gap by 0.3 eV on average."}, "notes": ["HSE06 with spin–orbit coupling isn't set up here for magnets.", "Spin–orbit coupling, which is left out, splits a partly filled f shell, and may change this gap markedly.", "The remaining notes are on the crystal's structure and ground state.", "A partly filled 5f shell has several states in r²SCAN, and a calculation can end in one that is up to 0.1 eV per atom above the lowest, with another gap and another ranking of the magnetic orders.", "The ground state's moments on uranium are the spins alone, without the orbital moments that spin–orbit coupling brings. The real moments on uranium, and their order, may be quite different, or they may vanish.", "r²SCAN puts the filled 5f levels of uranium too high and the empty ones too low, so the real gap may be much wider than r²SCAN's.", "The ground state's band edges weren't searched for again with spin–orbit coupling, so its gap with that may be too wide. The ground state's two gaps alone don't show whether spin–orbit coupling has inverted the bands.", "r²SCAN+rVV10 can choose the wrong magnetic order, or give one to a crystal that really has none."], "caution": "The crystal's structure or ground state is in some doubt; see the notes after the results.", "values": {"band_gap_eV": 1.52, "gap_type": "direct", "valence_top_at": "Γ", "conduction_bottom_at": "Γ", "least_direct_gap_eV": 1.52, "band_gap_with_spin_orbit_eV": null}, "structure": {"cell": {"a": 12.398, "b": 8.6, "c": 7.901}, "sites": [["La", "8d", 0.176, 0.0009, 0.031], ["U", "4c", 0.0102, 0.25, 0.5733], ["Se", "4c", 0.0011, 0.25, 0.9568], ["Se", "4c", 0.1875, 0.25, 0.3362], ["Se", "4c", 0.2852, 0.25, 0.8095], ["Se", "8d", 0.0909, 0.5424, 0.6672]], "relaxed_in": "r²SCAN+rVV10", "starting_structure": "a calculated one from the Materials Project"}, "ground_state": {"method": "r²SCAN+rVV10", "program": "dft", "energy_above_hull_meV_per_atom": 0, "band_gap_eV": 0.38, "band_gap_with_spin_orbit_eV": 0.15, "magnetic_order": "antiferromagnetic", "kind_of_order_is_decided_in_this_method": false}, "notes_on_the_results": {"notes": ["The remaining notes are on the crystal's structure and ground state.", "The magnetic order is undecided, since the lowest states are too close to rank with confidence.", "The gap depends on the order: in r²SCAN+rVV10 and on the same k-points, another state, with a net moment of 2.0 μB per formula unit, has a gap that is 0.11 eV narrower."]}, "run_times": {"this_property": ["HSE06 single point with band energies, 2 runs (32 atoms, 8 k-points, bands at 4 k-points, spin-polarised): 26 to 36 min each on 32 vCPUs (AMD EPYC).", "PBEsol+U single point, 2 runs (32 atoms, 4 k-points, spin-polarised): 57 s to 1.8 min each on 4 vCPUs (AMD EPYC).", "PBEsol+U search for the lowest filling of the orbitals (32 atoms, 4 k-points, spin-polarised, light settings): 4.2 min on 16 vCPUs (AMD EPYC).", "Together these used 35 vCPU-hours."]}}